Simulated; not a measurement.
{"series": "Loss of vinyl from B(vinyl)Z2 as a radical, in the gas", "what_changes": "the ligand Z, which stays", "about": "These values are gathered from the members' own records, and the series may have further members that aren't given here. A pair of members is compared in the methods that have both. The methods disagree on it if two put it in opposite orders, each by more than any stated margin, and it's otherwise too close to tell if one is within that margin. Signs are counted likewise. A percentage is null where the mean size is within the margin. Agreement between methods doesn't show that they're right.", "quantities": [{"quantity": "the reaction's enthalpy at 298 K, in kJ/mol", "methods_and_checks": ["Single points, in Gaussian bases, on PBE0-D3(BJ) structures, with shared vibrational and spin–orbit terms. CCSD(T) is in a triple-zeta basis, with MP2's correction to quadruple zeta. A member may never have been made. The check that follows covers only the members that are marked as within it. On 36 measured main-group bond enthalpies (nearly all to H, halogens or alkyls, and none of them to Ga or In), ωB97M-V is off by a mean of 10 kJ/mol (3.1%), and passes the marks that were set beforehand."], "members": [{"member": "BH2(vinyl) (Z = H)", "ωB97M-V": 497.0, "PBE0-D3(BJ)": 481.8, "r²SCAN-D4": 461.4, "ωB97M(2)": 496.2, "CCSD(T)": 485.5}, {"member": "BMe2(vinyl) (Z = Me)", "ωB97M-V": 481.4, "PBE0-D3(BJ)": 462.1, "r²SCAN-D4": 440.8, "ωB97M(2)": 482.7, "CCSD(T)": 474.8}, {"member": "B(vinyl)3 (Z = vinyl, vinyl)", "ωB97M-V": 452.2, "PBE0-D3(BJ)": 427.6, "r²SCAN-D4": 397.7, "ωB97M(2)": 465.2, "CCSD(T)": 458.4}, {"member": "B(vinyl)Cl2 (Z = Cl)", "ωB97M-V": 493.4, "PBE0-D3(BJ)": 473.8, "r²SCAN-D4": 451.3, "ωB97M(2)": 493.4, "CCSD(T)": 482.8}], "agreement": {"margin": 4.0, "all methods": {"on_each_member's_sign": {"agree": 4, "disagree": 0}, "on_each_pair's_order": {"agree": 5, "disagree": 0, "too_close_to_tell": 1}}, "PBE0-D3(BJ) against ωB97M-V": {"on_each_member's_sign": {"agree": 4, "disagree": 0}, "on_each_pair's_order": {"agree": 5, "disagree": 0, "too_close_to_tell": 1}, "mean_difference": -19.7, "mean_absolute_difference_as_percent_of_the_mean_size": 4.1, "mean_absolute_difference_in_changes_between_members_as_percent_of_their_mean_size": 19.5}, "r²SCAN-D4 against ωB97M-V": {"on_each_member's_sign": {"agree": 4, "disagree": 0}, "on_each_pair's_order": {"agree": 5, "disagree": 0, "too_close_to_tell": 1}, "mean_difference": -43.2, "mean_absolute_difference_as_percent_of_the_mean_size": 9.0, "mean_absolute_difference_in_changes_between_members_as_percent_of_their_mean_size": 39.8}, "ωB97M(2) against ωB97M-V": {"on_each_member's_sign": {"agree": 4, "disagree": 0}, "on_each_pair's_order": {"agree": 5, "disagree": 0, "too_close_to_tell": 1}, "mean_difference": 3.38, "mean_absolute_difference_as_percent_of_the_mean_size": 0.8, "mean_absolute_difference_in_changes_between_members_as_percent_of_their_mean_size": 29.2}, "CCSD(T) against ωB97M-V": {"on_each_member's_sign": {"agree": 4, "disagree": 0}, "on_each_pair's_order": {"agree": 5, "disagree": 0, "too_close_to_tell": 1}, "mean_difference": -5.62, "mean_absolute_difference_as_percent_of_the_mean_size": 1.8, "mean_absolute_difference_in_changes_between_members_as_percent_of_their_mean_size": 39.0}}}, {"quantity": "the length of the bond that breaks, in Å", "methods_and_checks": ["Relaxed in PBE0-D3(BJ), in the DFT code. On 33 measured gas-phase bond lengths, PBE0-D3(BJ) is off by a mean of 0.009 Å (0.5%), and passes the marks that were set beforehand."], "members": [{"member": "BH2(vinyl) (Z = H)", "PBE0-D3(BJ)": 1.534}, {"member": "BMe2(vinyl) (Z = Me)", "PBE0-D3(BJ)": 1.558}, {"member": "B(vinyl)3 (Z = vinyl, vinyl)", "PBE0-D3(BJ)": 1.555}, {"member": "B(vinyl)Cl2 (Z = Cl)", "PBE0-D3(BJ)": 1.536}]}]}